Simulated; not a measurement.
{"formula": "RbCa2Nb3O10", "space_group": "P4/mmm", "property": "effective masses", "method": {"name": "r²SCAN without spin–orbit coupling or phonons, as the bare bands' conductivity masses, averaged over each edge's carriers at 300 K", "program": "The DFT code and BoltzTraP2 26.3.1", "known_error": "We have no test on bands as narrow as its holes', whose masses depend strongly on the functional, and whose real carriers often hop as small polarons, while in our tests the electrons' masses of 12 semiconductors were 8% off HSE06's."}, "notes": ["A carrier's mass is the harmonic mean over directions.", "The distance to the next band is the least at one k-point, among the states within 0.1 eV of the edge.", "Values are capped at 50 mₑ. A heavier mass is only rough, and the interpolation's noise can make it far too light.", "The remaining notes are on the crystal's structure and ground state.", "A real form can lie above another if it is made at high pressure or temperature. DFT can also misrank two forms, as r²SCAN puts rutile above anatase, and hcp Co above bcc.", "The gap in r²SCAN is typically 20 to 30% too narrow, by our tests."], "caution": "The crystal's structure or ground state is in some doubt; see the notes after the results.", "values": {"electron_mass_mₑ": 0.46, "electron_masses_by_direction_mₑ": {"in the ab plane": 0.31, "along c": "over 50"}, "electron_density_of_states_mass_mₑ": 0.91, "effective_density_of_conduction_states_at_300_K_per_cm3": 2.2e+19, "conduction_bottom_at": "Γ", "distance_to_the_next_conduction_band_eV": 0.09, "hole_mass_mₑ": 3.5, "hole_masses_by_direction_mₑ": {"in the ab plane": 2.3, "along c": "over 50"}, "hole_density_of_states_mass_mₑ": 9.3, "effective_density_of_valence_states_at_300_K_per_cm3": 7.1e+20, "valence_top_at": "A", "distance_to_the_next_valence_band_eV": 0.0}, "structure": {"cell": {"a": 3.907, "c": 15.058}, "sites": [["Rb", "1a", 0, 0, 0], ["Ca", "2g", 0, 0, 0.3506], ["Nb", "1d", 0.5, 0.5, 0.5], ["Nb", "2h", 0.5, 0.5, 0.2179], ["O", "2e", 0, 0.5, 0.5], ["O", "2h", 0.5, 0.5, 0.1005], ["O", "2h", 0.5, 0.5, 0.3708], ["O", "4i", 0, 0.5, 0.2464]], "relaxed_in": "r²SCAN", "starting_structure": "a calculated one from the Materials Project"}, "ground_state": {"method": "r²SCAN", "program": "dft", "energy_above_hull_meV_per_atom": 46, "magnetic_order": "none"}, "notes_on_the_results": {"notes": ["Electrons, whose edge lies at Γ: 0.31 mₑ in the ab plane and over 100000 along c, with a harmonic mean of 0.46. Their density-of-states mass, with all bands and valleys, is 0.91 mₑ. At the edge's own wavevector, the next band lies 0.11 eV higher. Among the states within 0.1 eV of the edge, that vertical distance falls to about 0.09 eV.", "Holes, whose edge lies at A: 2.33 mₑ in the ab plane and 440 along c, with a harmonic mean of 3.49. Their density-of-states mass, with all bands and valleys, is 9.27 mₑ. Two bands meet at the edge.", "The remaining notes are on the crystal's structure and ground state.", "The crystal lies 46 meV per atom above another structure of this formula, one from OQMD in space group Pc."]}, "run_times": {"this_property": ["r²SCAN single point with band energies, 2 runs (16 atoms, 36 k-points): 9 s (bands at 2 k-points) and 17 s (bands at 40 k-points) on 4 vCPUs (AMD EPYC).", "r²SCAN single point with band energies, 5 runs (16 atoms, 36 k-points): from 14 s (bands at 164 k-points) to 27 s (bands at 320 k-points) on 16 vCPUs (AMD EPYC), summing to 98 s.", "BoltzTraP2, band interpolation and Boltzmann transport (16 atoms, 6 bands, 501 irreducible k-points): 14 s on 4 vCPUs (Intel Xeon).", "Together these used 29 vCPU-minutes."]}}